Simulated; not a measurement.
{"formula": "AgAlS2", "space_group": "I-42d", "property": "relaxed structure and ground state", "method": {"name": "r²SCAN-L", "program": "VASP 6.6.1", "in_general": "The crystal is relaxed with density functional theory in VASP, a plane-wave PAW code, using r²SCAN-L, a meta-GGA functional that takes the density's Laplacian in place of the orbitals' kinetic energy, with spin. DFT starts from a learned potential's guess (PET-MAD or PET-OMat) where that lies near the starting structure, and from the starting structure too where the guess goes far. A few collinear magnetic orders are tried wherever a moment survives, and the relaxation keeps the starting symmetry unless such an order lowers it. All this is at 0 K, for perfectly ordered crystals, without zero-point energy, spin–orbit coupling, a Hubbard U or long-range dispersion forces. VASP gives the energies, forces and stresses, and our own optimiser moves the atoms and the cell, with the stress corrected for the finite cutoff. With moments it converges badly in VASP at these settings. In our tests on 16 small magnets a tenth of its runs failed, and only four crystals had a result after four or more hours on 16 CPUs. Four elements that it doesn't take here converged in it to energies that seem too low by over 0.1 eV per atom, and a compound could do the same.", "caveats": ["In our tests this functional took one or more elements, which it isn't run on, to energies that seem too low by over 0.1 eV per atom. A compound could do the same."]}, "values": {"volume_Å3_per_atom": 21.28, "density_g_per_cm3": 3.88, "formation_energy_eV_per_atom": -0.886, "band_gap_eV": 2.27, "least_direct_gap_eV": 2.31, "magnetic_order": "none"}, "structure": {"cell": {"a": 5.753, "c": 10.289}, "sites": [["Ag", "4a", 0, 0, 0], ["Al", "4b", 0, 0, 0.5], ["S", "8d", 0.2983, 0.25, 0.125]], "relaxed_in": "r²SCAN-L", "starting_structure": "a measured one from the Crystallography Open Database", "before_relaxation": {"space_group": "I-42d", "cell": {"a": 5.695, "c": 10.26}, "sites": [["Ag", "4a", 0, 0, 0], ["Al", "4b", 0, 0, 0.5], ["S", "8d", 0.3, 0.25, 0.125]]}}, "measured": ["Measured at an unlisted temperature: a = 5.695 Å and c = 10.260 Å (Hahn et al., Zeitschrift für anorganische und allgemeine Chemie, 1953; COD 1509153). The relaxed volume is 2.3% larger. In the measured cell, the relaxed fractional coordinates put every atom within 0.01 Å of its measured place."], "notes_on_the_results": {"notes": ["Relaxed AgAlS₂: space group I-42d, 8 atoms in the primitive cell, 21.28 Å³ per atom, 3.88 g/cm³", "Neighbours: Ag has 4 S at 2.58 Å [AgS₄ tetrahedron, angles 104 to 120°]. Al has 4 S at 2.25 Å [AlS₄ tetrahedron]. S has 2 Al at 2.25 Å (118° apart) and 2 Ag at 2.58 Å. The shortest Ag–Ag distance is 3.86 Å, Ag–Al 3.86 Å and Al–Al 3.86 Å.", "Formation energy: −0.886 eV per atom, from fcc Ag (space group Fm-3m), fcc Al (space group Fm-3m) and orthorhombic S₈ (space group Fddd).", "Magnetism: no moments survive from a start with parallel spins.", "Band gap (r²SCAN-L): 2.27 eV, indirect, from a point near k = (0.57, 0, 0) to Γ. The least direct gap is 2.31 eV, at Γ. Here k is in the reciprocal axes of the conventional cell."]}, "run_times": {"this_calculation": ["VASP, r²SCAN-L single point, 2 runs (8 atoms): 1.7 min (32 k-points, spin-polarised, light settings) and 2.5 min (147 k-points) on 4 vCPUs.", "The learned potential PET-OMat, finite-difference Hessian to precondition DFT's relaxation (8 atoms): 6 s on 4 vCPUs (Intel Xeon).", "VASP, r²SCAN-L relaxation (8 atoms, 32 k-points, 3 steps): 3.2 min on 16 vCPUs (AMD EPYC).", "VASP, r²SCAN-L single point with band energies (8 atoms, 75 k-points, bands at 69 k-points): 6.7 min on 4 vCPUs (AMD EPYC).", "Together these used 95 vCPU-minutes."]}}